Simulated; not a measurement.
{"formula": "LaZnPO", "space_group": "P4/nmm", "property": "point defect", "of": {"defect": "S on P's site"}, "method": {"name": "HSE06 supercell at one k-point, with the atoms held where r²SCAN left them after a search in PBEsol, and corrected for its size", "program": "VASP 6.6.1, with our DFT code for the band gap and the permittivities, and pydefect 0.10.1 for the correction"}, "notes": ["Charges from +1 to −1 were calculated, in a supercell of 64 atoms whose images lie 11.4 Å apart. There, at one mean-value k-point, away from Γ, VASP relaxed nine defect structures with PBEsol, and then, with r²SCAN, the best at each charge that the defect held. A relaxation stops, often at its first step in the second functional, once it is predicted to gain under 4 meV more in the first or 8 meV in the second, and that gain is counted. One that runs out of steps may have up to 50 meV left. The size correction (after Kumagai and Oba) uses a static permittivity of 19 to 26 by axis.", "Only the nearest neighbours are listed, so longer bonds may be left out.", "A shallow level's depth isn't the hybrid's own, since the model takes its mass and permittivity from the study in r²SCAN."], "caution": "Some of these results are doubtful; see the notes after them.", "values": {"host_band_gap_eV": 1.43, "stable_charges": [1, 0], "transition_levels": [{"charges": "+1/0", "above_valence_band_eV": 1.43, "below_conduction_band_eV": 0.0, "kind": "shallow donor"}]}, "structure": {"origin_choice": 2, "cell": {"a": 4.028, "c": 8.94}, "sites": [["La", "2c", 0.25, 0.25, 0.3608], ["Zn", "2a", 0.75, 0.25, 0], ["P", "2c", 0.25, 0.25, 0.8388], ["O", "2b", 0.75, 0.25, 0.5]], "relaxed_in": "r²SCAN", "starting_structure": "a calculated one from the Materials Project"}, "ground_state": {"method": "r²SCAN", "program": "our DFT code", "energy_above_hull_meV_per_atom": 0, "magnetic_order": "none"}, "notes_on_the_results": {"notes": ["VASP then ran HSE06 on two of the defect's structures and on the perfect cell, with the atoms held. Those are the states that were stable in r²SCAN or might become so, and the hybrid hasn't tested any other charge. The valence-band top is the perfect cell's highest level, moved by r²SCAN's step from its k-point to the true top, and the gap of 1.4 eV is HSE06's by our DFT code.", "As the Fermi level rises through the gap, the defect's charge goes from +1 to 0. (+1/0) is shallow: no deeper state of its electron was found, and a hydrogen-like model with a calculated band mass of 0.27 free-electron masses binds it by under 0.01 eV. No negative state was found to be stable in the gap.", "Counting from the valence-band top, the study from r²SCAN's energies, in the same gap, has (+1/0) shallow, under 0.01 eV from the conduction-band bottom by a hydrogen-like model.", "At a charge of +1, it has 4 Zn at 2.54 to 2.58 Å and 4 La at 3.42 Å, where P had 4 Zn at 2.48 Å and 4 La at 3.36 Å.", "In HSE06 some of the charge is in a band at a charge of 0, so that state is left out.", "Much of the conduction-band bottom lies on La, whose 4f levels r²SCAN misplaces, so the defect's levels are less sure than usual. At a charge of −1 the extra electrons spread widely from each of the search's usual starting structures that settled in PBEsol, whose conduction band lies too low. So three distorted starting structures were relaxed again at a k-point where that band lies 0.67 eV higher. The lowest structure that kept those electrons localised was relaxed in r²SCAN at the usual k-point, and kept them there too.", "These further numbers aren't settled. A state at a charge of 0 isn't counted, since some of the charge is in a band. If it is counted, then by HSE06's own states, at +1 and 0, (+1/0) lies 0.31 eV inside the conduction band. The energy of so spread an electron depends on the cell. At its one k-point, the perfect crystal's lowest empty level lies 0.54 eV above the conduction-band bottom, and the electron gains up to 0.11 eV by exchange with itself.", "The remaining notes are on the crystal's structure and ground state.", "At its size, the gap in r²SCAN is typically 20 to 40% too narrow, by our tests, and can be under half the real one."], "on_the_method": {"known_error": "Twenty donors' levels were 0.13 eV from measured ones on average, but the eight deeper than 0.1 eV were 0.3 off and the worst 1.2."}}, "run_times": {"this_property": ["Our DFT code, r²SCAN single point (8 atoms, 64 k-points): 7 s on 4 vCPUs (AMD EPYC).", "Our DFT code, HSE06 single point with band energies (8 atoms, 147 k-points, bands at 2 k-points): 52 s on 16 vCPUs (AMD EPYC).", "Our DFT code, r²SCAN single point with band energies (8 atoms, 128 k-points, bands at 4 k-points): 7 s on 4 vCPUs (AMD EPYC).", "Our DFT code, r²SCAN DFPT Γ-point phonons, permittivity and Born charges with their ground state (8 atoms, 144 k-points, 486-point k-mesh for the density and further k-points of its own for the field's response): 33 s on 16 vCPUs (AMD EPYC).", "pydefect, finite-size charge corrections, 10 runs: 2 to 3 s each on 4 vCPUs (AMD EPYC), summing to 24 s.", "Its runs, timed or not, include those on the perfect crystal, and the semilocal search for the defect's structures."]}}